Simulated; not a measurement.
{"formula": "C12H28O4P2S4", "space_group": "P-1", "property": "orbital make-up of the electronic states", "method": {"name": "r²SCAN+rVV10, with Löwdin's projections of the states", "program": "our DFT code", "known_error": "In our tests on 61 crystals, our DFT code and VASP agreed within 0.05 eV on a centre and 1 point on a share nine times in ten, but another choice of orbitals often changes a share by 10 to 60% of itself, and typically moves a centre by 0.1 eV, or by 0.3 for an early metal's d and 0.7 for a metal's p."}, "notes": ["Our DFT code projects the states on free atoms' orbitals, made orthogonal by Löwdin's method, and our own script averages over energy, so counts and shares are approximate.", "A shell's centre is the mean energy of the middle 80% of its filled states, over all its element's atoms, and its marks are the means around their 10% and 90% points. Its count includes its share of the bonds, so a formally empty shell has one too.", "Energies are from the valence-band top, and states are counted down to −12 eV. A shell may have gaps between its marks, so its centre is a mean and needn't be a level. Weight in a distant band can pull a mark far out, and the centre too.", "The shares of the highest filled and the lowest empty state are means over any states that are degenerate with them. Those within 0.3 eV can differ, since a flatter band nearby can outweigh that state.", "The rest of the states lies in shells that aren't named, such as most elements' outer s, or in no orbital, as between the atoms.", "The remaining notes are on the crystal's structure and ground state.", "In a crystal of molecules, the gap in r²SCAN+rVV10 was typically 35 to 45% narrower than by G₀W₀ in our tests."], "caution": "Some of these results are doubtful; see the notes after them.", "values": {"filled_shells": {"C 2p": {"electrons_per_atom": 3.0, "centre_eV": -4.5, "lower_mark_eV": -7.6, "upper_mark_eV": -2.5}, "H 1s": {"electrons_per_atom": 0.7, "centre_eV": -4.49, "lower_mark_eV": -8.7, "upper_mark_eV": -2.6}, "P 3p": {"electrons_per_atom": 1.6, "centre_eV": -6.25, "lower_mark_eV": -11.2, "upper_mark_eV": -1.8}, "O 2p": {"electrons_per_atom": 4.6, "centre_eV": -4.65, "lower_mark_eV": -9.2, "upper_mark_eV": -1.8}, "S 3p": {"electrons_per_atom": 4.4, "centre_eV": -1.98, "lower_mark_eV": -5.7, "upper_mark_eV": -0.2}}, "shares_within_0.3_eV_of_the_valence_band_top_percent": {"S 3p": 94, "O 2p": 3, "C 2p": 1, "the rest": 2}, "shares_within_0.3_eV_of_the_conduction_band_bottom_percent": {"S 3p": 82, "P 3p": 1, "H 1s": 1, "C 2p": 1, "O 2p": 1, "the rest": 14}, "shares_of_the_highest_filled_state_percent": {"S 3p": 94, "O 2p": 3, "C 2p": 1, "the rest": 2}, "shares_of_the_lowest_empty_state_percent": {"S 3p": 82, "P 3p": 2, "H 1s": 1, "C 2p": 1, "O 2p": 1, "the rest": 14}}, "structure": {"cell": {"a": 7.889, "b": 8.214, "c": 8.447, "alpha": 97.42, "beta": 111.36, "gamma": 94.64}, "sites": [["C", "2i", 0.1355, 0.0225, 0.3889], ["C", "2i", 0.1274, 0.4265, 0.8204], ["C", "2i", 0.2217, 0.6273, 0.6536], ["C", "2i", 0.2613, 0.2295, 0.2488], ["C", "2i", 0.2477, 0.5823, 0.828], ["C", "2i", 0.2634, 0.0595, 0.2982], ["H", "2i", -0.0052, 0.035, 0.3078], ["H", "2i", -0.0175, 0.4372, 0.7534], ["H", "2i", 0.0791, 0.6452, 0.5864], ["H", "2i", 0.1225, 0.2441, 0.1656], ["H", "2i", 0.1397, 0.8974, 0.4192], ["H", "2i", 0.1485, 0.4025, 0.9498], ["H", "2i", 0.1777, 0.1105, 0.5094], ["H", "2i", 0.1624, 0.3212, 0.7511], ["H", "2i", 0.2548, 0.5275, 0.5759], ["H", "2i", 0.3062, 0.3232, 0.3651], ["H", "2i", 0.3108, 0.7408, 0.666], ["H", "2i", 0.3539, 0.2503, 0.1818], ["H", "2i", 0.3925, 0.5733, 0.8995], ["H", "2i", 0.4036, 0.042, 0.3766], ["P", "2i", 0.3261, 0.806, 0.1107], ["O", "2i", 0.1964, 0.721, 0.9226], ["O", "2i", 0.201, 0.9379, 0.1366], ["S", "2i", 0.4194, 0.6697, 0.2844], ["S", "2i", 0.4391, 0.0706, 0.9022]], "relaxed_in": "r²SCAN+rVV10", "starting_structure": "a measured one from the Crystallography Open Database"}, "ground_state": {"method": "r²SCAN+rVV10", "program": "our DFT code", "energy_above_hull_meV_per_atom": 67, "magnetic_order": "none"}, "notes_on_the_results": {"notes": ["What a shell has below the lowest energy that is counted, as in the 2s bands of N, O and F, is left out, so its count can be short. That limit may run through a band here, so the marks and centres of P 3p may depend on it.", "The remaining notes are on the crystal's structure and ground state.", "Its volume ends 5% smaller than in the measured structure from which it began. The calculation leaves out thermal and zero-point expansion."]}, "run_times": {"this_property": ["Our DFT code, r²SCAN+rVV10 single point with density of states (50 atoms, 48 k-points, 392-point k-mesh for the density of states): 3.7 min on 16 vCPUs (Intel Xeon)."]}}